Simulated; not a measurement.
{"series": "Exchange of hydroxide, oxide or water for C₃H₄O₄, to give M(IV) with 2 × malonate, at a net charge of 0", "what_changes": "the element M", "about": "These values are gathered from the members' own records, and the series may have further members that aren't given here. A pair of members is compared in the methods that have both. The methods disagree on it if two put it in opposite orders, each by more than any stated margin, and it's otherwise too close to tell if one is within that margin. Signs are counted likewise. A percentage is null where the mean size is within the margin. Agreement between methods doesn't show that they're right.", "quantities": [{"quantity": "log₁₀ K of exchange, with 12 outer waters", "methods_and_checks": ["Single points in def2-TZVPD and SMD water, with any CCSD(T) in a local approximation (DLPNO) and near its basis limit, on B3LYP-D4's structures and vibrations of the lowest forms that a learned potential proposed, at 25 °C. Any CCSD(T) has ωB97M-V's outer waters. All methods share their arrangements, which scatter by about 6 kJ/mol a solute, so small differences between members may be chance. We found too few measured constants of this sort to check it. As a rough guide, this is the check of our binding constants. Against 553 binding constants that were measured, or follow from measured constants, ωB97M-V's values with 12 outer waters were 2.5 powers of ten off on average (50% of their mean size), with a mean error of +1.8."], "members": [{"member": "Si", "note": "[Si(C₃H₃O₄)(OH)₃(H₂O)] + C₃H₄O₄ ⇌ [Si(C₃H₂O₄)(C₃H₃O₄)(OH)(H₂O)₂] + H₂O.", "ωB97M-V": -1.5, "PBE0-D3(BJ)": -1.8, "r²SCAN-D4": -1.9}, {"member": "Ti", "note": "[TiO(C₃H₂O₄)(H₂O)₃] + C₃H₄O₄ ⇌ [Ti(C₃H₃O₄)₂(OH)₂(H₂O)] + H₂O.", "ωB97M-V": 0.3, "PBE0-D3(BJ)": 0.2, "r²SCAN-D4": 1.5}, {"member": "Ge", "note": "[Ge(C₃H₃O₄)(OH)₃(H₂O)] + C₃H₄O₄ ⇌ [Ge(C₃H₂O₄)₂(H₂O)₂] + 2 H₂O.", "ωB97M-V": 5.4, "PBE0-D3(BJ)": 4.3, "r²SCAN-D4": 3.9}, {"member": "Zr", "note": "[Zr(C₃H₂O₄)(OH)₂(H₂O)₄] + C₃H₄O₄ ⇌ [Zr(C₃H₂O₄)₂(H₂O)₄] + 2 H₂O.", "ωB97M-V": 8.1, "PBE0-D3(BJ)": 8.0, "r²SCAN-D4": 7.1}, {"member": "Sn", "note": "[Sn(C₃H₂O₄)(OH)₂(H₂O)₂] + C₃H₄O₄ ⇌ [Sn(C₃H₂O₄)₂(H₂O)₂] + 2 H₂O.", "ωB97M-V": 1.7, "PBE0-D3(BJ)": 2.5, "r²SCAN-D4": 1.2}, {"member": "Hf", "note": "[Hf(C₃H₂O₄)(OH)₂(H₂O)₄] + C₃H₄O₄ ⇌ [Hf(C₃H₂O₄)₂(H₂O)₃] + 3 H₂O.", "ωB97M-V": 9.9, "PBE0-D3(BJ)": 13.2, "r²SCAN-D4": 9.7}], "agreement": {"margin": 0.5, "all methods": {"on_each_member's_sign": {"agree": 5, "disagree": 0, "too_close_to_tell": 1}, "on_each_pair's_order": {"agree": 14, "disagree": 0, "too_close_to_tell": 1}}, "PBE0-D3(BJ) against ωB97M-V": {"on_each_member's_sign": {"agree": 5, "disagree": 0, "too_close_to_tell": 1}, "on_each_pair's_order": {"agree": 15, "disagree": 0}, "mean_difference": 0.417, "mean_absolute_difference_as_percent_of_the_mean_size": 21.2, "mean_absolute_difference_in_changes_between_members_as_percent_of_their_mean_size": 30.1}, "r²SCAN-D4 against ωB97M-V": {"on_each_member's_sign": {"agree": 5, "disagree": 0, "too_close_to_tell": 1}, "on_each_pair's_order": {"agree": 14, "disagree": 0, "too_close_to_tell": 1}, "mean_difference": -0.4, "mean_absolute_difference_as_percent_of_the_mean_size": 17.8, "mean_absolute_difference_in_changes_between_members_as_percent_of_their_mean_size": 19.0}}}, {"quantity": "log₁₀ K of exchange, with no outer waters", "methods_and_checks": ["Single points in def2-TZVPD and SMD water, with any CCSD(T) in a local approximation (DLPNO) and near its basis limit, on B3LYP-D4's structures and vibrations of the lowest forms that a learned potential proposed, at 25 °C. Each species' form was chosen by ωB97M-V, allowing for outer waters, and so needn't be its lowest without them, or in another method. We found too few measured constants of this sort to check it. As a rough guide, this is the check of our binding constants. Against 553 binding constants that were measured, or follow from measured constants, ωB97M-V's values with no outer waters were 9.3 powers of ten off on average (185% of their mean size), with a mean error of +9.3."], "members": [{"member": "Si", "note": "[Si(C₃H₃O₄)(OH)₃] + C₃H₄O₄ ⇌ [Si(C₃H₂O₄)(C₃H₃O₄)(OH)(H₂O)₂].", "ωB97M-V": -10.0, "PBE0-D3(BJ)": -9.6, "r²SCAN-D4": -8.7, "LC-ωPBE-D3(BJ)": -9.5, "CCSD(T)": -11.9}, {"member": "Ti", "note": "[TiO(C₃H₂O₄)(H₂O)₃] + C₃H₄O₄ ⇌ [Ti(C₃H₃O₄)₂(OH)₂(H₂O)] + H₂O.", "ωB97M-V": 0.5, "PBE0-D3(BJ)": 2.0, "r²SCAN-D4": 3.2, "LC-ωPBE-D3(BJ)": -0.1}, {"member": "Ge", "note": "[Ge(C₃H₃O₄)(OH)₃] + C₃H₄O₄ ⇌ [Ge(C₃H₂O₄)₂(H₂O)₂] + H₂O.", "ωB97M-V": -2.7, "PBE0-D3(BJ)": -2.9, "r²SCAN-D4": -1.2, "LC-ωPBE-D3(BJ)": -2.7}, {"member": "Zr", "note": "[Zr(C₃H₂O₄)(OH)₂(H₂O)₃] + C₃H₄O₄ ⇌ [Zr(C₃H₂O₄)₂(H₂O)₄] + H₂O.", "ωB97M-V": 5.3, "PBE0-D3(BJ)": 4.6, "r²SCAN-D4": 5.0, "LC-ωPBE-D3(BJ)": 5.3}, {"member": "Sn", "note": "[Sn(C₃H₂O₄)(OH)₂(H₂O)₂] + C₃H₄O₄ ⇌ [Sn(C₃H₂O₄)₂(H₂O)₂] + 2 H₂O.", "ωB97M-V": 1.0, "PBE0-D3(BJ)": 1.8, "r²SCAN-D4": 1.4, "LC-ωPBE-D3(BJ)": 2.1}, {"member": "Hf", "note": "[Hf(C₃H₂O₄)(OH)₂(H₂O)₃] + C₃H₄O₄ ⇌ [Hf(C₃H₂O₄)₂(H₂O)₃] + 2 H₂O.", "ωB97M-V": 7.1, "PBE0-D3(BJ)": 7.6, "r²SCAN-D4": 6.6, "LC-ωPBE-D3(BJ)": 8.1}], "agreement": {"margin": 0.5, "all methods": {"on_each_member's_sign": {"agree": 5, "disagree": 0, "too_close_to_tell": 1}, "on_each_pair's_order": {"agree": 14, "disagree": 1}}, "PBE0-D3(BJ) against ωB97M-V": {"on_each_member's_sign": {"agree": 5, "disagree": 0, "too_close_to_tell": 1}, "on_each_pair's_order": {"agree": 14, "disagree": 0, "too_close_to_tell": 1}, "mean_difference": 0.383, "mean_absolute_difference_as_percent_of_the_mean_size": 15.4, "mean_absolute_difference_in_changes_between_members_as_percent_of_their_mean_size": 12.8}, "r²SCAN-D4 against ωB97M-V": {"on_each_member's_sign": {"agree": 5, "disagree": 0, "too_close_to_tell": 1}, "on_each_pair's_order": {"agree": 14, "disagree": 0, "too_close_to_tell": 1}, "mean_difference": 0.85, "mean_absolute_difference_as_percent_of_the_mean_size": 25.2, "mean_absolute_difference_in_changes_between_members_as_percent_of_their_mean_size": 20.3}, "LC-ωPBE-D3(BJ) against ωB97M-V": {"on_each_member's_sign": {"agree": 5, "disagree": 0, "too_close_to_tell": 1}, "on_each_pair's_order": {"agree": 14, "disagree": 0, "too_close_to_tell": 1}, "mean_difference": 0.333, "mean_absolute_difference_as_percent_of_the_mean_size": 12.0, "mean_absolute_difference_in_changes_between_members_as_percent_of_their_mean_size": 10.9}}}, {"quantity": "the product's shortest bond from the centre to that ligand, in Å", "methods_and_checks": ["B3LYP-D4 in C-PCM water, with no outer waters. Each species' form was chosen by ωB97M-V, allowing for outer waters, and so needn't be its lowest without them, or in another method."], "members": [{"member": "Si", "note": "In [Si(C₃H₂O₄)(C₃H₃O₄)(OH)(H₂O)₂].", "B3LYP-D4": 1.75}, {"member": "Ti", "note": "In [Ti(C₃H₃O₄)₂(OH)₂(H₂O)].", "B3LYP-D4": 1.941}, {"member": "Ge", "note": "In [Ge(C₃H₂O₄)₂(H₂O)₂].", "B3LYP-D4": 1.855}, {"member": "Zr", "note": "In [Zr(C₃H₂O₄)₂(H₂O)₄].", "B3LYP-D4": 2.105}, {"member": "Sn", "note": "In [Sn(C₃H₂O₄)₂(H₂O)₂].", "B3LYP-D4": 2.039}, {"member": "Hf", "note": "In [Hf(C₃H₂O₄)₂(H₂O)₃].", "B3LYP-D4": 2.064}]}]}